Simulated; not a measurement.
{"formula": "ZrRh3", "space_group": "Pm-3m", "property": "phonon-limited electrical resistivity", "method": {"name": "Harmonic phonons and their coupling to the electrons by linear response in r²SCAN, without spin–orbit coupling, and then the Boltzmann equation, whose result our own script scales to the converged plasma energy", "program": "dft", "known_error": "In our tests it gave 0.35 to 1.6 times the measured resistivities of 37 compounds, and typically 0.85 times."}, "notes": ["The mesh of phonons stands for a supercell 12 Å wide. The electrons' smearing of 0.4 eV, with which the phonons were calculated, can hide a weak charge-density wave. For the sums over the Fermi surface, the phonons and their coupling were interpolated onto a much denser mesh.", "The wire is a square one along an edge of the cubic cell, whose walls scatter every electron diffusely. Wires in other directions may differ: in our two tests on cubic metals, they gave up to 7% more in NiAl, and about twice as much in ReO₃.", "In our tests on 20 superconductors, λ in r²SCAN was typically 1.5 times the value inferred from experiment."], "values": {"resistivity_300K_microohm_cm": 12, "resistivity_rise_300K_percent_per_K": 0.36, "resistivity_77K_microohm_cm": 1.7, "resistivity_of_8nm_wire_along_best_of_three_axes_300K_microohm_cm": 19, "current_weighted_mean_free_path_300K_nm": 7.3, "drude_lifetime_300K_fs": 11, "electronic_thermal_conductivity_by_wiedemann_franz_300K_W_per_m_K": 62, "plasma_energy_eV": 6.2, "root_mean_square_fermi_speed_1e6_m_per_s": 0.51, "states_of_both_spins_at_fermi_level_per_eV_per_atom": 0.83, "electron_phonon_coupling_lambda": 0.43, "transport_electron_phonon_coupling": 0.43, "phonon_energy_below_which_half_of_the_transport_coupling_lies_meV": 19, "phonon_energy_below_which_half_of_the_resistivity_at_77K_lies_meV": 18}, "structure": {"cell": {"a": 3.93}, "sites": [["Zr", "1a", 0, 0, 0], ["Rh", "3c", 0, 0.5, 0.5]], "relaxed_in": "r²SCAN", "starting_structure": "a measured one from the Crystallography Open Database"}, "ground_state": {"method": "r²SCAN", "program": "dft", "energy_above_hull_meV_per_atom": 0, "magnetic_order": "none"}, "notes_on_the_results": {"notes": ["In μΩ cm, the resistivity is 1207 times the transport coupling, λ_tr, over the square of the plasma energy in eV, times 0.95 for how fully 300 K excites the phonons, and times 0.91 for the rest: the current favours the states that scatter least, and the bands change within kT of the Fermi level. The rise with temperature and the value at 77 K are by Ziman's formula, which at 77 K lay 10 to 80% above the full Boltzmann equation in our tests.", "The mean free path isn't scaled to the converged plasma energy, and its convergence with the mesh for the Fermi surface wasn't checked. With an eighth of the points on the mesh for the Fermi surface, the resistivity comes out within 1%, and the wire's differs by under 1%. The density of states on the mesh for the Fermi surface is 4% above the converged one, so λ is probably about as much too high. The figure that is given for the states at the Fermi level is the converged one, and not the mesh's. The phonons' own mesh wasn't refined. The phonons were calculated directly at none of the wavevectors that would double the primitive cell, so an instability there could be missed."]}, "run_times": {"this_property": ["r²SCAN single point (4 atoms, 128 k-points): 4 s on 4 vCPUs (AMD EPYC).", "r²SCAN relaxation, 2 runs (4 atoms): 8 s (686 k-points, 4 steps) and 12 s (3,456 k-points, 2 steps) on 4 vCPUs (AMD EPYC).", "r²SCAN DFPT electron–phonon coupling with its ground state, Boltzmann resistivity and Eliashberg equations (4 atoms, 9×9×9 k-mesh, 3×3×3 q-mesh, 26×26×26 fine k- and q-mesh): 2.7 min on 16 vCPUs (AMD EPYC).", "Together these used 45 vCPU-minutes."]}}